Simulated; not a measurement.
{"formula": "Y2Co2Ge3", "space_group": "Cmcm", "property": "Bader charges", "method": {"name": "r²SCAN, with Bader's analysis of the density", "program": "our DFT code", "known_error": "In our tests on over 100 crystals, our DFT code's and VASP's mean charges of an element differed by 0.01 e in the median, and by about 0.3 e at most, in perchlorates, where our DFT code's match a calculation with all the electrons."}, "notes": ["Sites are numbered by element in the order of the structure's list, and are given only where an element's atoms differ by 0.05 e or more.", "A Bader charge is not an oxidation state: in a salt it's usually smaller, and in an alloy it also counts how the atoms share the space.", "Our own script averages the atoms' charges, and gives any maximum of the density on a bond between two like atoms of a non-metal or metalloid to those atoms.", "Electrons between the atoms, as in an electride, count as an atom's unless the density has a maximum there.", "The remaining notes are on the crystal's structure and ground state.", "r²SCAN puts the magnetic metals Cr, Fe and Co too low in energy beside many of their compounds, so one that has been made can seem unstable, most of all where that element is among its competing phases.", "r²SCAN can give a metal moments that are too large, or that the real one lacks, and can choose the wrong order."], "caution": "The crystal's structure or ground state is in some doubt; see the notes after the results.", "structure": {"cell": {"a": 4.19, "b": 17.742, "c": 6.697}, "sites": [["Y", "4c", 0, 0.0503, 0.25], ["Y", "4c", 0, 0.8422, 0.25], ["Co", "8f", 0, 0.3056, 0.5712], ["Ge", "4c", 0, 0.2247, 0.25], ["Ge", "8f", 0, 0.4335, 0.0615]], "relaxed_in": "r²SCAN", "starting_structure": "a calculated one from the Alexandria database"}, "values": {"mean_charges_e": {"Y": 1.62, "Co": -0.21, "Ge": -0.94}, "charges_of_unlike_sites_e": {"Ge1": -0.72, "Ge2": -1.05}, "mean_basin_volumes_Å3": {"Y": 15.2, "Co": 14.5, "Ge": 21.7}}, "ground_state": {"method": "r²SCAN", "program": "our DFT code", "energy_above_hull_meV_per_atom": 53, "magnetic_order": "antiferromagnetic"}, "notes_on_the_results": {"notes": ["The remaining notes are on the crystal's structure and ground state.", "In its magnetic order, a distortion shifts atoms by up to 0.02 Å, which is averaged out in the structure that is given."]}, "run_times": {"this_property": ["Our DFT code, r²SCAN single point with Bader charges (28 atoms, 200 k-points, spin-polarised): 80 s on 16 vCPUs (AMD EPYC)."]}}